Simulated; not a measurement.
{"formula": "Ba2Si", "space_group": "Pnma", "property": "surface energy and band edges", "of": {"face": "(1 0 0)", "termination": "Ba, with Ba at 1.40 Å beneath it as cut"}, "method": {"name": "r²SCAN on a slab, with HSE06 for the band edges that are marked so", "program": "dft", "known_error": "In our tests on ten faces, ionisation energies were on average 0.4 eV off in HSE06 and 0.8 in r²SCAN, and up to 1.1 and 1.7 too low (MgO), and seven faces' affinities 0.3 and 0.4 eV off on average, and up to 0.9 and 1.2; the surface energy is untested."}, "notes": ["The cut isn't flat, but goes round some atoms.", "The cut breaks 7.3 Ba–Si (3.37 Å) bonds per nm², besides 14.6 Ba–Ba (4.02 to 4.31 Å) and 7.3 Ba–Si (4.07 Å) contacts, for the two new faces together.", "The slab is bare and stoichiometric. A learned potential (PET-OMat) chose its cut and starting positions, from which r²SCAN relaxed it, with its middle held. A reconstruction may have been missed."], "caution": "Some of these results are doubtful; see the notes after them.", "values": {"surface_energy_J_per_m2": 0.57, "ionisation_energy_eV": 1.85, "electron_affinity_eV": 1.7, "ionisation_energy_hse06_eV": 1.84, "electron_affinity_hse06_eV": 1.54, "gap_at_face_eV": 0.16, "tensile_surface_stress_averaged_over_directions_N_per_m": 0.9, "outer_atoms_move_out_from_slab_middle_A": {"Ba": -0.6}}, "structure": {"cell": {"a": 8.465, "b": 5.411, "c": 10.121}, "sites": [["Ba", "4c", 0.0189, 0.25, 0.1715], ["Ba", "4c", 0.1464, 0.25, 0.5835], ["Si", "4c", 0.2492, 0.25, 0.9003]], "relaxed_in": "r²SCAN", "starting_structure": "a calculated one from the Materials Project", "slab": {"atoms": 36, "thickness_A": 25.4, "surface_cell": {"a": 5.41, "b": 10.12, "gamma": 90.0}}}, "ground_state": {"method": "r²SCAN", "program": "dft", "energy_above_hull_meV_per_atom": 0, "magnetic_order": "none"}, "notes_on_the_results": {"notes": ["Relaxing moves Ba atoms by up to 1.2 Å, so the values are of a face that has rearranged, and may no longer end as it was cut.", "Another cut of this face gives 0.52 J/m².", "The remaining notes are on the crystal's structure and ground state.", "In r²SCAN, a gap as narrow as this crystal's is often half the real one, or less."]}, "run_times": {"this_property": ["The learned potential PET-OMat, first guess at the structure, which DFT may not use (12 atoms): 9 s on 4 vCPUs (AMD EPYC).", "The learned potential PET-OMat, screening and relaxations of candidate slabs, 3 runs (at most 128 atoms): from 57 s (1 face) to 3.8 min (13 faces) on 16 vCPUs (AMD EPYC), summing to 6.0 min.", "r²SCAN relaxation in a fixed cell, 13 runs (cell with vacuum): from 20 s (24 atoms, 15 k-points, 5 steps) to 2.6 min (36 atoms, 21 k-points, 6 steps) on 16 vCPUs (Intel Xeon), summing to 13 min.", "r²SCAN single point, 14 runs: from 13 s (12 atoms, 500 k-points) to 3.5 min (36 atoms, 50 k-points, cell with vacuum) on 16 vCPUs, summing to 14 min.", "r²SCAN single point, 8 runs: from 26 s (12 atoms, 108 k-points) to 60 s (24 atoms, 8 k-points, cell with vacuum) on 4 vCPUs (Intel Xeon), summing to 5.0 min.", "r²SCAN single point with band energies, 5 runs (36 atoms, cell with vacuum): from 60 s (18 k-points, bands at 18 k-points) to 2.2 min (50 k-points, bands at 18 k-points) on 16 vCPUs (Intel Xeon), summing to 8.0 min.", "r²SCAN single point with band energies, 2 runs (12 atoms, bands at 1 k-point): 14 s (32 k-points) and 15 s (54 k-points) on 4 vCPUs (Intel Xeon).", "HSE06 single point with band energies, 2 runs (12 atoms, 32 k-points): 14 s (bands at 2 k-points) and 35 s (bands at 4 k-points) on 32 vCPUs (AMD EPYC).", "HSE06 single point, 5 runs (24 atoms, cell with vacuum): from 59 s (6 k-points) to 3.3 min (8 k-points) on 16 vCPUs (Intel Xeon), summing to 10 min.", "Together these used 14 vCPU-hours.", "These runs were for 5 cuts of its faces together."]}}